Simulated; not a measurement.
{"formula": "Ba3BiP", "space_group": "Pnma", "property": "vacancy", "of": {"defect": "Bi vacancy", "charge": 0}, "method": {"name": "r²SCAN+rVV10 supercell, relaxed in a fixed cell", "program": "dft", "known_error": "In 25 pure metals the vacancy's energy was 0.3 eV from the measured one on average and up to 1.1 eV off, and five vacancies other than O's in compounds with a gap were 0.2 to 1.1 eV too low; no alloy or metallic compound was checked, and of magnetic compounds only two oxides, whose O vacancies were 0.3 and 0.9 eV too high."}, "notes": ["It is in a supercell of 60 atoms that repeats every 12.1 Å.", "In the compound the chemical potential of Bi is at most its element's, and wherever it is lower, the vacancy costs less by as much.", "This functional tends to spread electrons that may really be localised, with a distortion and a deep level, and no starting structure was made to localise a single one.", "Only the neutral defect was calculated, though in a crystal with a gap a charged one may cost less.", "The values leave out spin–orbit coupling."], "caution": "The crystal's structure or ground state is in some doubt; see the notes after the results.", "structure": {"cell": {"a": 8.824, "b": 11.883, "c": 8.239}, "sites": [["Ba", "4c", 0.0473, 0.25, 0.1125], ["Ba", "8d", 0.1937, 0.0573, 0.6896], ["Bi", "4c", 0.427, 0.25, 0.9758], ["P", "4a", 0, 0, 0]], "relaxed_in": "r²SCAN+rVV10", "starting_structure": "a guess, made by putting other elements into another crystal's structure, and relaxing or resizing it with learned potentials"}, "values": {"formation_energy_with_its_atom_put_in_its_element_eV": 3.24, "the_same_with_no_atom_moved_eV": 3.49, "element_as": "rhombohedral Bi (space group R-3m)", "change_of_net_moment_muB": null}, "ground_state": {"method": "r²SCAN+rVV10", "program": "dft", "energy_above_hull_meV_per_atom": 0, "magnetic_order": "none"}, "notes_on_the_results": {"notes": ["Relaxing moves the nearest atoms: 8 Ba by between 0.14 Å inwards and 0.26 Å outwards.", "It has no moment in this cell, where both spins share an odd number of electrons equally, though a lone vacancy would have at least one unpaired. A state with 1.0 μB lies 0.20 eV lower in this cell. It was set aside, since it lies higher once each has its estimated correction for band filling. That estimate is rough for such a vacancy, so its moment is unsure. The crystal's gap in r²SCAN+rVV10 is 0.98 eV, and the vacancy leaves 2.0 electrons in it, about 0.6 eV above the valence band, and 1.0 electrons in the conduction band or near it. Electrons or holes crowd the band of so small a cell, and an estimate of that, 0.32 eV, has been taken off the energy. Even so, the vacancy's energy can lie 0.5 eV from a lone one's.", "A learned potential (PET-OMat) gave DFT its first guess, and found no other low minimum by pushing the atoms around this vacancy.", "The remaining notes are on the crystal's structure and ground state.", "Learned potentials relaxed some other structures of this formula and put them higher, and DFT didn't calculate them, so one may still be lower.", "Spin–orbit coupling narrows the gap in r²SCAN+rVV10 little, if at all. In our tests on such compounds of Pb, Bi or Po, that gap was typically 20 to 30% narrower than HSE06's, which may itself be too wide."]}, "run_times": {"this_property": ["The learned potential PET-OMat, relaxations of a supercell with a vacancy (59 atoms, 1 defect position): 34 s on 16 vCPUs (AMD EPYC).", "r²SCAN+rVV10 relaxation in a fixed cell, 3 runs (6 k-points, 5 steps): from 94 s (60 atoms) to 4.8 min (59 atoms, spin-polarised) on 16 vCPUs (Intel Xeon), summing to 8.2 min.", "r²SCAN+rVV10 single point, 5 runs: from 27 s (20 atoms, 54 k-points) to 5.8 min (59 atoms, 6 k-points, spin-polarised) on 16 vCPUs (Intel Xeon), summing to 13 min.", "r²SCAN+rVV10 single point (20 atoms, 18 k-points): 22 s on 4 vCPUs (Intel Xeon).", "Together these used 6.0 vCPU-hours.", "Its runs, timed or not, include those on the perfect crystal, but not any shared ones behind its element's energy."]}}